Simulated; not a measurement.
{"formula": "ZnTe", "space_group": "P6_3mc", "property": "refractive index and optical absorption", "method": {"name": "r²SCAN with spin–orbit coupling, by independent particles, with the shift that would give HSE06's gap without the coupling, and without excitons, local fields or phonons", "program": "dft", "known_error": "In our tests it missed 15 measured gaps of compounds of Tl, Pb or Bi by 0.4 eV on average, mostly too low, and eight refractive indices were 4% too high."}, "notes": ["Each transition is smeared by 0.1 eV, which limits how well an onset is placed.", "The onsets share the error of HSE06's gap. In our tests on 150 semiconductors to which it gave 1 to 4 eV, HSE06 missed the measured gap by 0.3 eV on average, and was up to about 1 eV too narrow in ionic ones.", "The remaining notes are on the crystal's structure and ground state.", "A real form can lie above another if it is made at high pressure or temperature. DFT can also misrank two forms, as r²SCAN puts rutile above anatase, and hcp Co above bcc.", "The gap in r²SCAN+rVV10 is typically 20 to 30% too narrow, by our tests.", "With spin–orbit coupling a gap in r²SCAN+rVV10 is usually too narrow, so it needn't be nearer the real one than the gap without."], "caution": "Some of these results are doubtful; see the notes after them.", "values": {"refractive_index_at_long_wavelengths": 2.71, "electronic_permittivity": 7.33, "refractive_index_at_589_nm": 3.0, "refractive_index_at_589_nm_by_polarisation": {"across c": 2.99, "along c": 3.02}, "birefringence_at_long_wavelengths": 0.025, "birefringence_at_589_nm": 0.027, "abbe_number": null, "onset_of_direct_absorption_at_1_per_μm_eV": 2.19, "onset_above_band_gap_eV": 0.12, "onset_of_direct_absorption_at_10_per_μm_eV": 3.3, "direct_absorption_at_589_nm_per_μm": 0.39, "efficiency_of_an_ideal_solar_cell_0.5_μm_thick_by_direct_absorption_percent": 17.7}, "measured": ["Measured on ZnTe (zincblende, F-43m): electronic permittivity 7.3.", "Measured on ZnTe (cubic, F-43m): electronic permittivity 7.3 (300 K).", "Measured on ZnTe (cubic (-43m), F-43m): refractive index 2.91 (at 700 nm).", "Measured on ZnTe (F-43m): refractive index 2.79 (at 1000 nm, 298 K).", "Measured on ZnTe (cubic, point group -43m, F-43m): refractive index 3.06 (single crystal, at 589 nm).", "Measured on ZnTe (F-43m): refractive index 3.1 (single crystal, at 590 nm).", "Measured on ZnTe (F-43m): refractive index 2.79 (at 1064 nm).", "Measured on ZnTe (F-43m): refractive index 3.1 (300 K, near band gap, long-wavelength side).", "Measured on ZnTe (zincblende, F-43m): refractive index 2.7 (300 K).", "Measured on ZnTe (zincblende, F-43m): refractive index 2.8 (at 1030 nm)."], "structure": {"cell": {"a": 4.288, "c": 7.066}, "sites": [["Zn", "2b", "1/3", "2/3", 0], ["Te", "2b", "1/3", "2/3", 0.3732]], "relaxed_in": "r²SCAN+rVV10", "starting_structure": "a measured one from the Crystallography Open Database"}, "ground_state": {"method": "r²SCAN+rVV10", "program": "dft", "energy_above_hull_meV_per_atom": 6, "magnetic_order": "none"}, "notes_on_the_results": {"notes": ["Every transition is moved up by 0.44 eV, which without the coupling would make the least direct gap 2.35 eV, as in HSE06. The coupling narrows r²SCAN's least direct gap by 0.27 eV, to 1.63 eV, which the shift makes 2.07 eV. It narrows r²SCAN's band gap by 0.27 eV, and the same change turns the 2.35 eV in HSE06 into 2.07 eV.", "The polarisations' onsets lie close together: their spread, from where one reaches 1 per μm to where all do, is 0.05 eV.", "Up to 9 eV, the mean ε₂, smoothed, has peaks of 17 at 4.8 eV and 12 at 5.9 eV.", "Light of 589 nm lies above the direct gap, so the index there is the real part of a complex one, which we haven't tested and which can change fast with the wavelength. The mean index rises by 0.1966 from 656 to 486 nm, for an Abbe number of 10.2, which doesn't count, since the crystal absorbs at or near those wavelengths.", "Sunlight (AM1.5G) offers 13.0 mA/cm² above the band gap of 2.07 eV, of which a film 500 nm thick on a mirror, with no reflection at its front, absorbs 10.8. With only the radiative loss of a perfect absorber with that gap, a film's efficiency would be 17.7%.", "Without the coupling, by the same functional and shift, absorption would reach 1 per μm at 2.43 eV, which is 0.08 eV above its band gap of 2.35 eV; the spread between polarisations would be 0.09 eV; the index at 589 nm would be 2.95; a film's efficiency would be 13.6%.", "The remaining notes are on the crystal's structure and ground state.", "The crystal lies 6 meV per atom above another structure of this formula, a measured one (COD 1523214) in space group F-43m."]}, "run_times": {"this_property": ["r²SCAN single point, 2 runs (4 atoms): 3 s (108 k-points) and 15 s (486 k-points) on 4 vCPUs (AMD EPYC).", "r²SCAN single point with band energies, 2 runs (4 atoms, 108 k-points): 3 s (bands at 3 k-points) and 10 s (bands at 64 k-points) on 4 vCPUs.", "HSE06 single point with band energies (4 atoms, 108 k-points, bands at 2 k-points): 18 s on 16 vCPUs (Intel Xeon).", "r²SCAN+SOC single point with band energies (4 atoms, 108 k-points, with a search for the band edges): 17 s on 16 vCPUs (AMD EPYC).", "r²SCAN+SOC single point with independent-particle optics (4 atoms, 196 k-points, 12,544-point k-mesh for the optics, 42 empty bands): 9.0 min on 16 vCPUs (Intel Xeon).", "r²SCAN single point with independent-particle optics (4 atoms, 196 k-points, 12,544-point k-mesh for the optics, 21 empty bands): 76 s on 16 vCPUs (Intel Xeon).", "r²SCAN single point with independent-particle optics (4 atoms, 196 k-points, 21 empty bands): 1.7 min on 4 vCPUs (AMD EPYC).", "Together these used 3.0 vCPU-hours."]}}